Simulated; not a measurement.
{"formula": "Ru2GaAl", "space_group": "P4/mmm", "property": "Bader charges", "method": {"name": "r²SCAN, with Bader's analysis of the density", "program": "our DFT code", "known_error": "In our tests on over 100 crystals, our DFT code's and VASP's mean charges of an element differed by 0.01 e in the median, and by about 0.3 e at most, in perchlorates, where our DFT code's match a calculation with all the electrons."}, "notes": ["A Bader charge is not an oxidation state: in a salt it's usually smaller, and in an alloy it also counts how the atoms share the space.", "Our own script averages the atoms' charges, and gives any maximum of the density on a bond between two like atoms of a non-metal or metalloid to those atoms.", "Electrons between the atoms, as in an electride, count as an atom's unless the density has a maximum there."], "values": {"mean_charges_e": {"Ru": -1.3, "Ga": 0.53, "Al": 2.07}, "mean_basin_volumes_Å3": {"Ru": 18.9, "Ga": 10.8, "Al": 5.0}}, "structure": {"cell": {"a": 2.992, "c": 5.974}, "sites": [["Ru", "2g", 0, 0, 0.2493], ["Ga", "1c", 0.5, 0.5, 0], ["Al", "1d", 0.5, 0.5, 0.5]], "relaxed_in": "r²SCAN", "starting_structure": "a calculated one from the Alexandria database"}, "ground_state": {"method": "r²SCAN", "program": "our DFT code", "energy_above_hull_meV_per_atom": 1, "magnetic_order": "none"}, "run_times": {"this_property": ["Our DFT code, r²SCAN single point with Bader charges (4 atoms, 3,872 k-points): 27 s on 4 vCPUs (Intel Xeon)."]}}